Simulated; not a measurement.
{"formula": "Y6AlSe4", "space_group": "Cmcm", "property": "relaxed structure and formation energy", "method": {"name": "r²SCAN+rVV10", "program": "dft", "known_error": "On compounds with a large volume per atom in our tests, it missed measured formation enthalpies by 0.06 eV per atom and volumes by 1.7% on average. Its competing phases and elements may have used any of our builds. Put on one zero, their energies agreed within 0.13 meV per atom in nine of ten, but about one magnetic run in fifty ended in another state."}, "notes": ["A learned potential took the relaxation's first steps, and DFT finished it. No distortion of lower symmetry was looked for, except any that an order of spins or orbitals brings, so the crystal may be unstable against one.", "The hull is built from a list of measured and predicted phases of these elements, in the same method. Most of those were relaxed by a learned potential and then loosely by DFT, which in a few left the potential's cell as it was.", "In our tests the cohesive energies of 22 transition metals missed by 0.4 eV per atom on average, and a compound carries its elements' errors in proportion.", "The states at the Fermi level are averaged over about 0.1 eV.", "A label such as Y1 counts that element's sites, in the structure's order.", "The formation energy is relative to hcp Y (ferromagnetic in r²SCAN+rVV10, unlike the real metal; the moments lower that metal by about 40 meV per Y atom), fcc Al and trigonal Se.", "Our list of phases has no other structure of this formula, so none was compared."], "caution": "Some of these results are doubtful; see the notes after them.", "values": {"formation_energy_eV_per_atom": -1.594, "energy_above_hull_meV_per_atom": 0, "cohesive_energy_eV_per_atom": 5.29, "band_gap_eV": 0.0, "states_at_fermi_level_per_eV_per_atom": 0.55, "unenhanced_sommerfeld_coefficient_mJ_per_K2_per_mol_of_atoms": 1.3, "density_g_per_cm3": 5.27, "volume_Å3_per_atom": 25.11, "magnetic_order": "antiferromagnetic", "kind_of_order_is_decided_in_this_method": true, "net_moment_μB_per_formula_unit": 0.0, "dimensions_of_bonding": 3, "is_polar": false, "nearest_neighbours_Å": {"Y–Se": 2.79, "Y–Al": 3.0}, "neighbours": {"Y1": "6 Se (2 at 2.79 and 4 at 2.86 Å) [YSe₆ octahedron]", "Y2": "2 Se at 2.80 Å and 2 Al at 3.00 Å", "Y3": "5 Se (2 at 2.86, 2 at 2.90 and 1 at 3.04 Å) and 1 Al at 3.36 Å", "Y4": "3 Se (2 at 2.87 and 1 at 2.90 Å), 2 Al at 3.10 Å and 1 Y at 3.52 Å", "Al": "8 Y (2 at 3.00, 4 at 3.10 and 2 at 3.36 Å)", "Se1": "6 Y at 2.79 to 2.87 Å", "Se2": "6 Y (2 at 2.86, 3 at 2.90 and 1 at 3.04 Å)"}, "shortest_distances_of_other_pairs_Å": {"Al–Al": 3.99}, "lowest_mixture_of_other_formulas": [{"formula": "Y7AlSe5", "space_group": "Cmcm", "share_of_atoms": 0.886, "formation_energy_eV_per_atom": -1.661, "structure_is_from": "Alexandria"}, {"formula": "Y2AlSe", "space_group": "Cmcm", "share_of_atoms": 0.091, "formation_energy_eV_per_atom": -1.309, "structure_is_from": "Alexandria"}, {"formula": "Y", "share_of_atoms": 0.023}], "energy_above_that_mixture_meV_per_atom": -2}, "structure": {"cell": {"a": 3.995, "b": 13.418, "c": 20.612}, "sites": [["Y", "4a", 0, 0, 0], ["Y", "4c", 0, 0.1602, 0.25], ["Y", "8f", 0, 0.2663, 0.5987], ["Y", "8f", 0, 0.4461, 0.1646], ["Al", "4c", 0, 0.8274, 0.25], ["Se", "8f", 0, 0.086, 0.1232], ["Se", "8f", 0, 0.3573, 0.0361]], "relaxed_in": "r²SCAN+rVV10", "before_relaxation": {"source": "a calculated one from the Alexandria database", "space_group": "Cmcm", "cell": {"a": 4.016, "b": 13.46, "c": 20.775}, "sites": [["Y", "4a", 0, 0, 0], ["Y", "4c", 0, 0.16, 0.25], ["Y", "8f", 0, 0.269, 0.5979], ["Y", "8f", 0, 0.4458, 0.1654], ["Al", "4c", 0, 0.8273, 0.25], ["Se", "8f", 0, 0.0845, 0.1236], ["Se", "8f", 0, 0.3571, 0.0371]]}}, "notes_on_the_results": {"notes": ["Through its 2 to 6 Se, each Y shares edges with 0 to 12 Y, and corners with 6 to 10 Y (Y–Se–Y 80 to 180°). That count leaves out Al.", "The relaxed crystal is itself among the listed phases, one from Alexandria.", "Only some starts reach its moments, and DFT often gives such a metal moments that the real one lacks, so this one's may not be real."]}, "run_times": {"relaxation_and_ground_state": ["The learned potential PET-MAD, first guess at the structure, which DFT may not use (22 atoms): 13 s on 4 vCPUs (AMD EPYC).", "r²SCAN+rVV10 single point, 16 runs: from 13 s (22 atoms, 96 k-points, light settings) to 2.5 min (44 atoms, 80 k-points, spin-polarised) on 16 vCPUs, summing to 16 min.", "r²SCAN+rVV10 relaxation, 3 runs (5 steps): from 27 s (22 atoms, 80 k-points) to 4.4 min (44 atoms, 80 k-points, spin-polarised) on 16 vCPUs (AMD EPYC), summing to 6.3 min.", "r²SCAN+rVV10 single point with band energies (44 atoms, 80 k-points, bands at 74 k-points, spin-polarised): 3.6 min on 16 vCPUs (AMD EPYC).", "Together these used 6.9 vCPU-hours."]}}